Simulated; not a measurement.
{"material": "amorphous SiO₂/largely crystalline HfO₂ with an oxide layer of Al, at 3.6×10¹⁴ cations/cm²", "family": "thinner and thicker dipole layers between amorphous silica and largely crystalline hafnia", "design": {"dopant": "Al", "codopant": null, "share": 50, "cations": 4}, "added_cations_1e14_per_cm2": {"Al": 3.63}, "method": "Learned potentials made this structure. NEP89 quenched the two films, and PET-MAD relaxed them, and then, with every mass set to 25 u, melted the middle of the stack at 5000 K, held it at 3200 K for 4.5 ps, cooled it to 1400 K in 9 ps and then to 100 K, and relaxed it. r²SCAN at 500 eV (PAW, Γ point, dipole correction) then relaxed it for up to 12 steps, towards 0.12 eV/Å. Atoms tagged 0 stayed where the potentials put them, and those tagged 2 moved as one body. The undoped stacks' and crystalline oxides' values were calculated beforehand in the DFT code, with the same PAW files. A threshold shift is the vacuum step of a blank, which is the same stack with a layer of HfO₂, less this stack's. The blank's layer has as many cations as this one. What HSE06 adds to the blank is taken from a blank with eight. No cell was tested for whether bonds still join the silica to the hafnia.", "check_against_measurements": "At this dose the method failed its check. With La, Al and Y, mean shifts from the blank were 0.165 V off, where predicting no shift gives 0.166, though the three came out in the measured order. From the stack with no layer, which wasn't the check's zero, they were 0.05 V off. The measured values were interpolated or scaled from other doses, and the other elements and quantities are unchecked at this one. Measured with Al alone, in other stacks: +40 mV for each 10¹⁴/cm² (Suarez-Segovia et al., IEEE Electron Device Letters), and +0.12 V for 0.56 nm of its oxide (Zheng et al., IEEE Transactions on Electron Devices, 2022).", "limits": "There is no silicon channel, gate metal or fixed charge, and the layer was put at the interface by hand. The potentials have no explicit long-range electrostatics. PET-MAD's energies favour large dipoles more than r²SCAN's do, so it probably exaggerates differences between layers. The slab's free faces can set its gap. The melt's height is fixed by an assumed volume for each oxide, which the added thickness mostly repeats.", "note": "This is one small glass. Its step scatters from glass to glass by 0.6 to 1.2 V, depending on the layer, so only the mean of many is a prediction. A state's shares are as the DFT code divides it among the atoms, and another division would give other shares.", "zero_of_the_shifts": "The blank only adds HfO₂ to HfO₂, which should shift nothing, yet its vacuum step lies 0.21 ± 0.05 V from that of the stack with no layer, for an unknown cause. So the zero of these shifts is unsure by about that much, and those from the blank were mostly more negative than the measured ones.", "threshold_shift_of_all_cells_V": {"mean": 0.254, "standard_error": 0.081, "cells": 128, "mean_from_the_stack_with_no_layer": 0.468}, "r2SCAN": {"vacuum_step_hafnia_less_silica_eV": -3.016, "slab_gap_eV": 3.396, "highest_filled_state_shares": {"O": 0.96, "Si": 0.01, "Hf": 0.03, "Al": 0.0}, "lowest_empty_state_shares": {"O": 0.39, "Si": 0.0, "Hf": 0.61, "Al": 0.0}, "threshold_shift_V": 1.602, "largest_force_left_eV_per_angstrom": 0.118, "dopants": {"Al": {"effective_coordination_number": 4.1, "oxygen_bond_angstrom": 1.78, "share_of_its_oxygens_on_Si": 0.27, "share_of_its_oxygens_on_Hf": 0.8}}, "Si_O_Si_bridges": 43, "oxygens_on_one_Si": 10, "O_O_bonds": 0}, "structure_from_the_learned_potentials": {"cell_angstrom": [10.5, 10.5, 27.0], "elements": "O O O O O Si Si Si Si O Si Si O O O O O O O O Si Si O O Si Si O O O O Si O O Si Si O O Si O O Si Si Si Si O Si O O O O O O Si Si O O O Si O O O O O Si O O O O O Si O O Hf O Hf Hf Hf Hf O O O O O O O O O O O Hf O O O O O O O O O O O O O O Hf Hf Hf O O O O O Hf Hf Hf O O O O O Hf Hf Hf Hf Hf Hf O Hf O Hf Hf O O O O O Hf Hf O O Hf O O O O O O Al O O Al O Al Al", "tags": "0110100111100100111001010110001111000011111110111000011100000000001110012211112111212112212221211212122112122121212112121221222211221111212221121111111111", "positions_angstrom": [[1.5, 6.109, 8.392], [1.481, 2.063, 12.189], [0.78, 10.011, 11.417], [9.453, 1.032, 5.065], [8.766, 9.583, 11.562], [4.208, 8.184, 6.07], [9.647, 2.476, 5.86], [7.842, 5.291, 14.319], [10.023, 9.647, 10.494], [3.791, 9.248, 10.332], [7.325, 4.161, 9.41], [3.072, 6.487, 8.259], [7.533, 4.379, 7.761], [10.083, 5.21, 11.88], [8.498, 3.562, 5.446], [2.8, 2.696, 7.384], [2.212, 1.528, 9.658], [0.793, 3.667, 10.12], [5.532, 7.51, 11.408], [9.347, 2.106, 7.423], [7.524, 4.675, 6.175], [9.996, 4.564, 10.423], [7.769, 8.031, 7.504], [3.233, 3.534, 11.044], [6.704, 9.218, 7.534], [0.123, 6.946, 8.747], [7.105, 5.94, 13.021], [3.265, 4.152, 5.3], [8.193, 6.123, 5.79], [9.105, 8.671, 5.264], [1.888, 2.674, 10.772], [5.53, 0.579, 10.821], [9.459, 0.344, 9.503], [6.217, 1.991, 11.145], [9.963, 10.041, 5.576], [0.976, 9.902, 5.057], [5.645, 8.907, 6.349], [2.952, 1.328, 8.249], [7.668, 1.583, 11.696], [0.777, 1.232, 15.385], [6.147, 6.03, 11.677], [3.959, 7.745, 10.949], [8.256, 0.315, 12.509], [4.163, 3.787, 12.342], [9.736, 5.807, 9.421], [2.338, 2.895, 5.828], [4.61, 5.39, 17.185], [3.629, 6.69, 9.759], [6.828, 5.462, 10.295], [3.351, 7.867, 7.423], [0.69, 3.065, 5.695], [9.98, 10.101, 7.199], [4.397, 5.188, 5.938], [4.912, 10.188, 9.656], [5.948, 9.168, 8.952], [4.834, 5.214, 12.093], [5.934, 4.643, 5.735], [2.359, 10.478, 5.672], [3.961, 5.355, 7.506], [3.424, 9.337, 5.25], [2.252, 0.192, 7.304], [2.692, 1.472, 5.077], [4.458, 0.77, 8.512], [8.807, 7.499, 6.397], [10.143, 7.243, 7.26], [4.354, 6.725, 5.323], [10.461, 8.295, 9.657], [8.706, 3.657, 10.087], [6.308, 2.937, 9.804], [9.003, 0.622, 7.98], [7.481, 0.161, 7.55], [3.38, 3.875, 13.753], [3.966, 4.952, 21.514], [5.116, 3.201, 21.939], [8.042, 8.59, 17.794], [5.295, 1.414, 17.719], [0.515, 6.556, 16.486], [0.194, 9.952, 16.19], [10.366, 3.211, 21.943], [9.245, 6.109, 14.571], [4.62, 8.076, 17.632], [9.529, 1.056, 13.3], [2.674, 3.209, 21.89], [6.733, 3.002, 18.276], [5.436, 4.953, 20.125], [8.782, 0.451, 15.806], [1.696, 6.709, 18.214], [5.435, 8.454, 20.123], [10.362, 10.21, 21.938], [5.46, 6.956, 16.281], [7.92, 10.208, 21.888], [7.962, 8.458, 19.931], [5.437, 1.456, 20.12], [8.21, 3.725, 14.169], [2.671, 10.206, 21.886], [1.416, 10.411, 18.115], [7.041, 5.483, 15.773], [2.715, 1.461, 19.93], [2.875, 10.046, 13.691], [2.713, 8.46, 19.926], [3.784, 2.708, 17.559], [5.113, 10.205, 21.935], [5.11, 6.703, 21.938], [1.89, 4.899, 16.267], [2.55, 8.159, 14.02], [1.301, 10.211, 20.412], [1.151, 0.355, 13.155], [7.964, 4.957, 19.933], [10.362, 6.707, 21.939], [1.359, 6.254, 14.24], [7.919, 6.711, 21.889], [5.365, 2.694, 12.336], [6.554, 3.205, 20.413], [8.248, 1.335, 17.714], [1.304, 3.211, 20.415], [1.793, 8.37, 16.23], [9.688, 8.109, 16.755], [7.966, 1.46, 19.932], [9.32, 10.224, 18.095], [7.923, 3.208, 21.89], [2.977, 4.598, 17.864], [3.964, 8.454, 21.511], [9.214, 8.458, 21.516], [7.89, 4.822, 17.621], [6.55, 6.704, 20.414], [9.217, 4.957, 21.517], [2.67, 6.71, 21.882], [3.969, 1.454, 21.514], [8.935, 2.986, 16.805], [9.611, 2.421, 14.845], [6.552, 10.206, 20.413], [0.185, 8.46, 20.126], [3.766, 0.17, 17.706], [1.505, 3.037, 18.366], [0.457, 9.222, 14.336], [6.419, 1.165, 16.16], [9.218, 1.46, 21.518], [2.875, 8.746, 17.865], [0.187, 1.463, 20.127], [2.715, 4.955, 19.928], [1.299, 6.709, 20.41], [7.086, 6.716, 18.159], [6.705, 10.378, 18.34], [0.185, 4.959, 20.124], [2.944, 7.576, 12.186], [0.445, 3.862, 14.24], [9.655, 5.514, 17.452], [2.423, 1.493, 18.099], [7.196, 10.247, 13.575], [6.907, 8.724, 16.112], [7.161, 10.284, 15.262], [4.184, 7.406, 14.897], [10.43, 5.443, 13.495], [2.058, 4.54, 14.568]]}, "structure_after_r2SCAN": {"cell_angstrom": [10.5, 10.5, 27.0], "elements": "O O O O O Si Si Si Si O Si Si O O O O O O O O Si Si O O Si Si O O O O Si O O Si Si O O Si O O Si Si Si Si O Si O O O O O O Si Si O O O Si O O O O O Si O O O O O Si O O Hf O Hf Hf Hf Hf O O O O O O O O O O O Hf O O O O O O O O O O O O O O Hf Hf Hf O O O O O Hf Hf Hf O O O O O Hf Hf Hf Hf Hf Hf O Hf O Hf Hf O O O O O Hf Hf O O Hf O O O O O O Al O O Al O Al Al", "tags": "0110100111100100111001010110001111000011111110111000011100000000001110012211112111212112212221211212122112122121212112121221222211221111212221121111111111", "positions_angstrom": [[1.5, 6.109, 8.392], [1.525, 2.022, 12.183], [0.823, 9.975, 11.341], [9.453, 1.032, 5.065], [8.806, 9.472, 11.476], [4.208, 8.184, 6.07], [9.647, 2.476, 5.86], [7.855, 5.15, 14.204], [10.063, 9.599, 10.424], [3.776, 9.212, 10.3], [7.313, 4.122, 9.377], [3.072, 6.487, 8.259], [7.533, 4.379, 7.761], [10.011, 5.168, 11.805], [8.498, 3.562, 5.446], [2.8, 2.696, 7.384], [2.206, 1.493, 9.657], [0.809, 3.636, 10.129], [5.531, 7.485, 11.402], [9.347, 2.106, 7.423], [7.524, 4.675, 6.175], [9.98, 4.51, 10.35], [7.769, 8.031, 7.504], [3.276, 3.476, 11.02], [6.704, 9.218, 7.534], [0.119, 6.905, 8.724], [7.127, 5.886, 12.961], [3.265, 4.152, 5.3], [8.193, 6.123, 5.79], [9.105, 8.671, 5.264], [1.912, 2.642, 10.759], [5.471, 0.554, 10.832], [9.491, 0.33, 9.492], [6.237, 1.938, 11.08], [9.963, 10.041, 5.576], [0.976, 9.902, 5.057], [5.645, 8.907, 6.349], [2.952, 1.328, 8.249], [7.704, 1.484, 11.555], [0.772, 1.076, 15.29], [6.142, 5.998, 11.634], [3.97, 7.714, 10.904], [8.272, 0.215, 12.373], [4.224, 3.728, 12.301], [9.726, 5.746, 9.351], [2.338, 2.895, 5.828], [4.571, 5.186, 16.987], [3.676, 6.64, 9.737], [6.814, 5.417, 10.266], [3.351, 7.867, 7.423], [0.69, 3.065, 5.695], [9.98, 10.101, 7.199], [4.397, 5.188, 5.938], [4.893, 10.169, 9.637], [5.955, 9.165, 8.958], [4.84, 5.184, 12.087], [5.934, 4.643, 5.735], [2.359, 10.478, 5.672], [3.961, 5.355, 7.506], [3.424, 9.337, 5.25], [2.252, 0.192, 7.304], [2.692, 1.472, 5.077], [4.458, 0.77, 8.512], [8.807, 7.499, 6.397], [10.143, 7.243, 7.26], [4.354, 6.725, 5.323], [10.485, 8.236, 9.643], [8.694, 3.598, 10.042], [6.301, 2.886, 9.747], [9.003, 0.622, 7.98], [7.481, 0.161, 7.55], [3.449, 3.747, 13.72], [3.974, 4.698, 21.328], [5.124, 2.947, 21.752], [8.033, 8.351, 17.61], [5.283, 1.164, 17.522], [0.483, 6.35, 16.311], [0.191, 9.757, 16.046], [10.374, 2.956, 21.756], [9.267, 5.94, 14.519], [4.638, 7.872, 17.479], [9.547, 0.939, 13.178], [2.682, 2.954, 21.703], [6.722, 2.747, 18.103], [5.445, 4.698, 19.938], [8.79, 0.246, 15.639], [1.69, 6.487, 18.049], [5.444, 8.2, 19.936], [10.371, 9.955, 21.751], [5.445, 6.754, 16.108], [7.929, 9.954, 21.702], [7.971, 8.204, 19.744], [5.445, 1.201, 19.933], [8.236, 3.591, 14.013], [2.679, 9.951, 21.699], [1.412, 10.16, 17.964], [7.033, 5.277, 15.642], [2.723, 1.206, 19.744], [2.9, 9.938, 13.645], [2.722, 8.205, 19.739], [3.793, 2.482, 17.403], [5.121, 9.95, 21.749], [5.119, 6.448, 21.751], [1.842, 4.677, 16.134], [2.523, 8.051, 13.911], [1.31, 9.956, 20.226], [1.202, 0.279, 13.072], [7.972, 4.702, 19.747], [10.37, 6.452, 21.752], [1.366, 6.096, 14.134], [7.927, 6.457, 21.702], [5.46, 2.681, 12.299], [6.563, 2.95, 20.226], [8.224, 1.109, 17.525], [1.313, 2.957, 20.228], [1.761, 8.15, 16.071], [9.686, 7.912, 16.587], [7.974, 1.206, 19.745], [9.296, 10.006, 17.928], [7.931, 2.954, 21.703], [2.968, 4.358, 17.68], [3.972, 8.199, 21.325], [9.222, 8.203, 21.33], [7.882, 4.59, 17.458], [6.559, 6.45, 20.227], [9.225, 4.702, 21.331], [2.678, 6.455, 21.695], [3.977, 1.2, 21.327], [8.915, 2.79, 16.655], [9.617, 2.288, 14.706], [6.56, 9.951, 20.226], [0.194, 8.205, 19.94], [3.742, -0.063, 17.484], [1.498, 2.778, 18.183], [0.476, 9.083, 14.187], [6.443, 0.941, 15.997], [9.226, 1.205, 21.331], [2.874, 8.493, 17.683], [0.195, 1.209, 19.94], [2.723, 4.7, 19.742], [1.308, 6.454, 20.223], [7.057, 6.493, 18.001], [6.691, 10.132, 18.157], [0.193, 4.704, 19.938], [2.907, 7.493, 12.091], [0.45, 3.719, 14.103], [9.625, 5.322, 17.31], [2.426, 1.249, 17.906], [7.188, 10.15, 13.407], [6.93, 8.506, 15.917], [7.18, 10.077, 15.084], [4.157, 7.254, 14.775], [10.431, 5.314, 13.396], [2.067, 4.388, 14.434]]}, "run_times": ["melt and quench of 2 cells with the learned potential PET-MAD, 64 runs (154 atoms): 1,910 to 7,190 s each on 4 vCPUs (AMD EPYC, Intel Xeon).", "r²SCAN relaxation, 128 runs (154 atoms): 103 to 840 s each on 16 vCPUs (AMD EPYC, Intel Xeon).", "HSE06 single point, 4 runs (154 atoms): 361 to 595 s each on 16 vCPUs (AMD EPYC)."]}